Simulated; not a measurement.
{"formula": "Hf6NS", "space_group": "R-3", "property": "Bader charges", "method": {"name": "r²SCAN, with Bader's analysis of the density", "program": "our DFT code", "known_error": "In our tests on over 100 crystals, our DFT code's and VASP's mean charges of an element differed by 0.01 e in the median, and by about 0.3 e at most, in perchlorates, where our DFT code's match a calculation with all the electrons."}, "notes": ["A Bader charge is not an oxidation state: in a salt it's usually smaller, and in an alloy it also counts how the atoms share the space.", "Our own script averages the atoms' charges, and gives any maximum of the density on a bond between two like atoms of a non-metal or metalloid to those atoms.", "Electrons between the atoms, as in an electride, count as an atom's unless the density has a maximum there.", "The values leave out spin–orbit coupling."], "structure": {"cell": {"a": 5.697, "c": 16.255}, "sites": [["Hf", "18f", 0.0057, 0.3486, 0.5907], ["N", "3a", 0, 0, 0], ["S", "3b", 0, 0, 0.5]], "relaxed_in": "r²SCAN", "starting_structure": "a calculated one from the Alexandria database"}, "values": {"mean_charges_e": {"Hf": 0.67, "N": -2.08, "S": -1.93}, "mean_basin_volumes_Å3": {"Hf": 20.2, "N": 11.7, "S": 19.7}}, "ground_state": {"method": "r²SCAN", "program": "our DFT code", "energy_above_hull_meV_per_atom": 79, "magnetic_order": "none"}, "run_times": {"this_property": ["Our DFT code, r²SCAN single point with Bader charges (8 atoms, 675 k-points): 42 s on 4 vCPUs (Intel Xeon)."]}}